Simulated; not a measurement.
{"formula": "LaAgZnF6", "space_group": "P4_2nm", "property": "relaxed structure and formation energy", "method": {"name": "r²SCAN", "program": "dft", "known_error": "On oxides and halides in our tests, it missed measured formation enthalpies by 0.07 eV per atom and volumes by 1% on average. Its competing phases and elements may have used any of our builds. Put on one zero, their energies agreed within 0.13 meV per atom in nine of ten, but about one magnetic run in fifty ended in another state."}, "notes": ["A learned potential took the relaxation's first steps, and DFT finished it. No distortion of lower symmetry was looked for, except any that an order of spins or orbitals brings, so the crystal may be unstable against one.", "The hull is built from a list of measured and predicted phases of these elements, in the same method. Most of those were relaxed by a learned potential and then loosely by DFT, which in a few left the potential's cell as it was.", "In our tests the cohesive energies of 22 transition metals missed by 0.4 eV per atom on average, and a compound carries its elements' errors in proportion.", "A label such as F1 counts that element's sites, in the structure's order.", "Our list of phases has no other structure of this formula, so none was compared.", "r²SCAN puts Cu's and Ag's filled d levels too high, so such a compound's gap is typically 1 to 2 eV too narrow, and can close."], "structure": {"cell": {"a": 5.246, "c": 10.471}, "sites": [["Ag", "2a", 0, 0, 0], ["La", "2a", 0, 0, 0.3271], ["Zn", "2a", 0, 0, 0.6643], ["F", "4c", 0.1789, 0.1789, 0.5143], ["F", "4c", 0.188, 0.188, 0.806], ["F", "4c", 0.2288, 0.2288, 0.1738]], "relaxed_in": "r²SCAN", "before_relaxation": {"source": "a calculated one from the Alexandria database", "space_group": "P4_2nm", "cell": {"a": 5.315, "c": 10.631}, "sites": [["Ag", "2a", 0, 0, 0], ["La", "2a", 0, 0, 0.3276], ["Zn", "2a", 0, 0, 0.665], ["F", "4c", 0.1777, 0.1777, 0.5124], ["F", "4c", 0.1913, 0.1913, 0.8062], ["F", "4c", 0.2271, 0.2271, 0.1772]]}}, "values": {"formation_energy_eV_per_atom": -3.002, "energy_above_hull_meV_per_atom": 128, "cohesive_energy_eV_per_atom": 4.51, "band_gap_eV": 3.13, "gap_is_direct": false, "least_direct_gap_eV": 3.24, "density_g_per_cm3": 4.91, "volume_Å3_per_atom": 16.01, "magnetic_order": "none", "dimensions_of_bonding": 3, "is_polar": true, "nearest_neighbours_Å": {"Zn–F": 2.01, "La–F": 2.33, "Ag–F": 2.39}, "neighbours": {"Ag": "6 F (2 at 2.39, 2 at 2.46 and 2 at 2.49 Å) [AgF₆ octahedron, angles 69 to 103°]", "La": "6 F (2 at 2.33, 2 at 2.34 and 2 at 2.37 Å) [LaF₆ octahedron, angles 68 to 99°]", "Zn": "6 F (2 at 2.01, 2 at 2.04 and 2 at 2.06 Å) [ZnF₆ octahedron, angles 80 to 97°]", "F1": "1 Zn at 2.06 Å, 1 La at 2.37 Å and 1 Ag at 2.39 Å", "F2": "1 Zn at 2.04 Å, 1 La at 2.33 Å and 1 Ag at 2.46 Å", "F3": "1 Zn at 2.01 Å, 1 La at 2.34 Å and 1 Ag at 2.49 Å"}, "shortest_distances_of_other_pairs_Å": {"Ag–La": 3.42, "Ag–Zn": 3.52, "La–Zn": 3.53}, "lowest_mixture_of_other_formulas": [{"formula": "AgZnF3", "space_group": "R-3c", "share_of_atoms": 0.556, "formation_energy_eV_per_atom": -2.028, "structure_is_by_analogy": true}, {"formula": "LaF3", "space_group": "P-3c1", "share_of_atoms": 0.444, "formation_energy_eV_per_atom": -4.508, "structure_is_from": "the Materials Project"}], "energy_above_that_mixture_meV_per_atom": 128}, "notes_on_the_results": {"notes": ["Through its 6 F, Ag shares edges with 1 La and 1 Zn, and corners with 4 La and 4 Zn. Through its 6 F, La shares edges with 1 Ag and 1 Zn, and corners with 4 Ag and 4 Zn. Through its 6 F, Zn shares edges with 1 Ag and 1 La, and corners with 4 Ag and 4 La.", "The formation energy is relative to fcc Ag, double hcp La, hcp Zn and F₂ molecules.", "No moments survive from a start with parallel spins.", "The band gap is indirect, from a point near k = (0.22, 0.22, 0) to Γ. The least direct gap lies at Γ. Here k is in the reciprocal axes of the conventional cell."]}, "run_times": {"relaxation_and_ground_state": ["The learned potential PET-MAD, first guess at the structure, which DFT may not use (18 atoms): 17 s on 4 vCPUs (AMD EPYC).", "r²SCAN single point, 2 runs (18 atoms): 17 s (36 k-points, spin-polarised) and 19 s (128 k-points) on 4 vCPUs (AMD EPYC).", "r²SCAN relaxation (18 atoms, 36 k-points, 5 steps): 21 s on 4 vCPUs (AMD EPYC).", "r²SCAN single point with band energies (18 atoms, 36 k-points, bands at 43 k-points): 10 s on 16 vCPUs (AMD EPYC).", "r²SCAN single point with band energies (18 atoms, 36 k-points, bands at 10 k-points): 13 s on 4 vCPUs (AMD EPYC).", "Together these used 8.5 vCPU-minutes."]}}